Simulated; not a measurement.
{"formula": "C5H14N2O7Se2V", "space_group": "P2_1", "property": "Bader charges", "method": {"name": "r²SCAN+rVV10, with Bader's analysis of the density", "program": "our DFT code", "known_error": "In our tests on over 100 crystals, our DFT code's and VASP's mean charges of an element differed by 0.01 e in the median, and by about 0.3 e at most, in perchlorates, where our DFT code's match a calculation with all the electrons."}, "notes": ["Sites are numbered by element in the order of the structure's list, and are given only where an element's atoms differ by 0.05 e or more.", "A Bader charge is not an oxidation state: in a salt it's usually smaller, and in an alloy it also counts how the atoms share the space.", "Our own script averages the atoms' charges, and gives any maximum of the density on a bond between two like atoms of a non-metal or metalloid to those atoms.", "The remaining notes are on the crystal's structure and ground state.", "Without a U, the gap in r²SCAN+rVV10 of a compound with moments on an open d shell can be several times too narrow.", "r²SCAN+rVV10 can choose the wrong magnetic order, or give one to a crystal that really has none."], "caution": "The crystal's structure or ground state is in some doubt; see the notes after the results.", "structure": {"cell": {"a": 7.861, "b": 8.545, "c": 8.705, "beta": 90.24}, "sites": [["N", "2a", 0.0933, 0, 0.1793], ["N", "2a", 0.1093, 0.7464, 0.6985], ["H", "2a", 0.0572, 0.4986, 0.3809], ["H", "2a", 0.1018, 0.4732, 0.1863], ["H", "2a", 0.1156, 0.2081, 0.4244], ["H", "2a", 0.123, 0.5596, 0.9505], ["H", "2a", 0.1295, 0.9416, 0.2814], ["H", "2a", 0.1372, 0.3791, 0.8457], ["H", "2a", 0.1403, 0.2143, 0.0726], ["H", "2a", 0.1537, 0.5244, 0.602], ["H", "2a", 0.1548, 0.8057, 0.7962], ["H", "2a", 0.1543, 0.9365, 0.0899], ["H", "2a", 0.16, 0.8011, 0.5997], ["H", "2a", 0.2658, 0.4412, 0.3232], ["H", "2a", 0.2988, 0.1541, 0.205], ["H", "2a", 0.3136, 0.5923, 0.7298], ["V", "2a", 0.3978, 0.1477, 0.7498], ["C", "2a", 0.08, 0.2568, 0.3122], ["C", "2a", 0.0938, 0.5, 0.8426], ["C", "2a", 0.1302, 0.4276, 0.3007], ["C", "2a", 0.1619, 0.1611, 0.1854], ["C", "2a", 0.1768, 0.5846, 0.7107], ["O", "2a", 0.1945, 0.1587, 0.7593], ["O", "2a", 0.2223, 0.8725, 0.4364], ["O", "2a", 0.2476, 0.828, 0.9686], ["O", "2a", 0.4429, 0.9435, 0.6515], ["O", "2a", 0.4822, 0.0472, 0.9378], ["O", "2a", 0.4713, 0.2412, 0.5548], ["O", "2a", 0.4856, 0.3419, 0.8452], ["Se", "2a", 0.4296, 0.921, 0.4546], ["Se", "2a", 0.4604, 0.8473, 0.9623]], "relaxed_in": "r²SCAN+rVV10", "starting_structure": "a measured one from the Crystallography Open Database"}, "values": {"mean_charges_e": {"N": -1.16, "H": 0.2, "V": 2.09, "C": 0.23, "O": -1.12, "Se": 2.06}, "charges_of_unlike_sites_e": {"H1": 0.04, "H2": 0.02, "H3": 0.06, "H4": 0.07, "H5": 0.53, "H6": 0.13, "H7": 0.06, "H8": 0.05, "H9": 0.52, "H10": 0.54, "H11": 0.53, "H12": 0.07, "H13": 0.08, "H14": 0.09, "C1": 0.31, "C2": 0.28, "C3": -0.03, "C4": 0.29, "C5": 0.3, "O1": -0.9, "O2": -1.16, "O3": -1.16, "O4": -1.15, "O5": -1.15, "O6": -1.15, "O7": -1.15}, "mean_basin_volumes_Å3": {"N": 10.6, "H": 5.1, "V": 8.2, "C": 8.1, "O": 16.7, "Se": 15.3}}, "ground_state": {"method": "r²SCAN+rVV10", "program": "our DFT code", "energy_above_hull_meV_per_atom": 220, "magnetic_order": "ferromagnetic", "kind_of_order_is_decided_in_this_method": false}, "notes_on_the_results": {"notes": ["The remaining notes are on the crystal's structure and ground state.", "The magnetic order is undecided, since the lowest states are too close to rank with confidence."]}, "run_times": {"this_property": ["Our DFT code, r²SCAN+rVV10 single point with Bader charges (62 atoms, 72 k-points, spin-polarised): 2.4 min on 16 vCPUs (AMD EPYC)."]}}